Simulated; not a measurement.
{"formula": "InAl3P4", "space_group": "P-43m", "property": "a dopant's or impurity's charge states, levels and formation energy", "of": {"defect": "C on In's site"}, "series": ["Guests on In's site in InAl3P4 (P-43m)", "C on In's site in different crystals"], "results": {"r²SCAN": {"method": {"name": "r²SCAN supercell at one k-point, searched from several starting structures in PBEsol, corrected for its size, and set against HSE06's band edges, with the energies of the states that are stable or nearly so from a larger supercell of 96 atoms", "program": "VASP 6.6.1 for the supercells and the alignment of the band edges, and our DFT code for the host's permittivities, gap in HSE06 and competing phases, with our own scripts for the search, the relaxations and the size correction", "known_error": "As it's run here, 16 levels of single donors were 0.12 eV from measured ones on average, or 39% of their mean depth. It gave no value for 4 more, which may be the harder ones. The tests of the method as it's run here weren't blind: the calculation, and our rules for which values count, were refined after results on those cases had been seen, though nothing was fitted to them. With earlier builds and no larger supercell, a blind test missed our pass mark on 20 donors, whose depths were 0.15 eV from measured ones on average (75% of the mean depth). Formation energies were checked only for 8 interstitial 3d metals in Si, and were 0.43 eV (16%) from measured ones on average, and mostly too low.", "formation_energies": "They are VASP's, all lowered by 0.01 eV, which is our DFT code's difference from it on single points at a charge of +1, each with its own elements. That is because VASP's PAW files here are lighter."}, "values": {"host_band_gap_in_HSE06_eV": 2.4, "stable_charges": [1, 0, -1], "transition_levels": [{"charges": "+1/0", "above_valence_band_eV": 1.59, "below_conduction_band_eV": 0.81}, {"charges": "0/-1", "above_valence_band_eV": 1.8, "below_conduction_band_eV": 0.6}], "formation_energy_with_fermi_level_at_valence_band_top_eV": {"+1": 2.44, "0": 4.04, "-1": 5.84}, "formation_energy_with_fermi_level_in_mid_gap_eV": 3.65, "growth_for_these_energies": {"favours_the_defect": "most", "chemical_potentials_from_elements_at_0_K_eV": {"C": 0.0, "In": -0.76}, "in_equilibrium_with": ["the phases into which the crystal would decompose, in its place", "elemental C", "elemental P", "solid InP from the Materials Project"]}, "unpaired_electrons": {"+1": 0, "0": 1, "-1": 0}}, "bader_charges": {"method": "Bader's partition of r²SCAN's density in our DFT code, on VASP's structures and spins, in units of e. They are usually much smaller than formal charges.", "by_the_cell's_charge": {"+1": {"guest": -1.07, "atom_that_it_replaces": 0.95, "nearest_neighbours": [{"element": "P", "count": 4, "mean_charge": -1.16, "in_the_perfect_crystal": -1.89}]}, "0": {"guest": -1.29, "atom_that_it_replaces": 0.95, "nearest_neighbours": [{"element": "P", "count": 3, "mean_charge": -1.07, "in_the_perfect_crystal": -1.89}]}, "−1": {"guest": -1.75, "atom_that_it_replaces": 0.95, "nearest_neighbours": [{"element": "P", "count": 3, "mean_charge": -1.01, "in_the_perfect_crystal": -1.89}]}}}, "second_code": {"method": "Our DFT code repeated the stable states in r²SCAN as single points on VASP's structures and spins, with its own PAW files and its own energies of the elements. It then searched each for a lower electronic state, with the spin free and the atoms held. The structures, the band edges, any change in a larger supercell and any hydrogen-like estimate are taken from the first calculation, so those aren't checked.", "levels_above_valence_band": {"(+1/0)": {"VASP_eV": 1.59, "dft_eV": 1.62, "difference_as_percent_of_the_gap": 1.0}, "(0/−1)": {"VASP_eV": 1.8, "dft_eV": 1.8, "difference_as_percent_of_the_gap": 0.2}}, "formation_energy_from_the_elements_in_mid_gap": {"VASP_eV": 4.41, "dft_eV": 4.4, "difference_as_percent": -0.2}, "search_by_charge": {"+1": "It found no state more than 0.05 eV lower.", "0": "It found no state more than 0.05 eV lower.", "−1": "It found no state more than 0.05 eV lower."}}, "g0w0": {"method": "Our DFT code ran G₀W₀ from r²SCAN, without spin–orbit coupling, on the host's own cell, with a k-mesh of 3×3×3, and on the defect's closed shells, with the supercell's 48 sites and one k-point. A closed shell's quasiparticle gives the level with the atoms held, and our own code corrects that for the cell's size, taking its charge as a point. VASP's energy of the relaxation that follows is added where an electron leaves, and subtracted where one arrives. A level that takes several electrons at once is the mean of its steps. These levels weren't converged in the cell's size or checked against measurements, and a d or f level can depend strongly on the functional from which G₀W₀ starts.", "host's_gap_eV": 2.68, "levels": {"(+1/0)": {"r²SCAN's_level_as_percent_of_HSE06's_gap": 66, "G₀W₀'s_level_above_its_valence_band_eV": 1.81, "as_percent_of_its_gap": 67, "steps": [{"from_charge": 1, "to_charge": 0, "G₀W₀'s_level_with_the_atoms_held_eV": 2.21, "r²SCAN's_relaxation_energy_eV": 0.3, "change_in_a_larger_supercell_eV": -0.1}]}, "(0/−1)": {"r²SCAN's_level_as_percent_of_HSE06's_gap": 75, "G₀W₀'s_level_above_its_valence_band_eV": 1.91, "as_percent_of_its_gap": 71, "steps": [{"from_charge": -1, "to_charge": 0, "G₀W₀'s_level_with_the_atoms_held_eV": 1.79, "r²SCAN's_relaxation_energy_eV": 0.28, "change_in_a_larger_supercell_eV": -0.16}]}}}}, "HSE06": {"method": {"name": "HSE06 supercell at one k-point, with the atoms relaxed from where r²SCAN left them after a search in PBEsol, and corrected for its size, with r²SCAN's changes of energy in a larger supercell of 96 atoms", "program": "Our DFT code, after the semilocal runs in VASP 6.6.1, with our own scripts for the search, the relaxations and the size correction", "known_error": "As it's run here, 19 levels of single donors were 0.10 eV from measured ones on average, or 32% of their mean depth. It gave no value for 1 more, which may be the harder ones. The tests of the method as it's run here weren't blind: the calculation, and our rules for which values count, were refined after results on those cases had been seen, though nothing was fitted to them. With an earlier build of VASP, no larger supercell and the atoms held, a blind test missed our pass mark on 20 donors, whose depths were 0.13 eV from measured ones on average (59% of the mean depth)."}, "values": {"host_band_gap_eV": 2.4, "stable_charges": [1, 0, -1], "transition_levels": [{"charges": "+1/0", "above_valence_band_eV": 1.71, "below_conduction_band_eV": 0.69}, {"charges": "0/-1", "above_valence_band_eV": 1.73, "below_conduction_band_eV": 0.67}]}}, "DD-RSH-CAM": {"method": {"name": "DD-RSH-CAM supercell at one k-point, with the atoms relaxed from where r²SCAN left them after a search in PBEsol, and corrected for its size, with r²SCAN's changes of energy in a larger supercell of 96 atoms", "program": "Our DFT code, after the semilocal runs in VASP 6.6.1, with our own scripts for the search, the relaxations and the size correction", "known_error": "As it's run here, 20 levels of single donors were 0.15 eV from measured ones on average, or 50% of their mean depth, and mostly too deep. The tests of the method as it's run here weren't blind: the calculation, and our rules for which values count, were refined after results on those cases had been seen, though nothing was fitted to them. With an earlier build of VASP, no larger supercell and the atoms held, a blind test missed our pass mark on 17 donors, whose depths were 0.19 eV from measured ones on average (79% of the mean depth)."}, "values": {"host_band_gap_eV": 2.55, "stable_charges": [1, 0, -1], "transition_levels": [{"charges": "+1/0", "above_valence_band_eV": 1.79, "below_conduction_band_eV": 0.76}, {"charges": "0/-1", "above_valence_band_eV": 1.87, "below_conduction_band_eV": 0.68}]}}}, "formation_energy_from_the_elements_in_mid_gap": {"about": "The guest comes from its element at 0 K, and any atom that it replaces returns to its own, so no compound limits their chemical potentials. The Fermi level is in the middle of HSE06's gap, and each method has its own lowest charge there. The elements have r²SCAN's structures and magnetic orders in each method, but for weak moments and moves worth under 0.05 eV, and any change that r²SCAN found in a larger supercell is added in each. Unless it's noted otherwise, the r²SCAN and rev-vdW-DF2 values are VASP's, shifted by our DFT code's difference from it on single points in r²SCAN. The HSE06 value comes from the same code and supercells as its levels, with no dispersion forces. The rev-vdW-DF2 value comes from single points in VASP on r²SCAN's structures and spins, at each charge within 0.5 eV of the lowest in r²SCAN. HSE06's and rev-vdW-DF2's formation energies haven't been checked against measurements.", "r²SCAN": {"program": "VASP, shifted towards our DFT code", "charge": 1, "energy_eV": 4.4}, "HSE06": {"program": "our DFT code", "charge": 1, "energy_eV": 4.37, "by_charge_with_fermi_level_at_valence_band_top_eV": {"+1": 3.17, "0": 4.88, "−1": 6.61}}, "rev-vdW-DF2": {"program": "VASP, shifted towards our DFT code", "charge": 1, "energy_eV": 3.64}, "agreement": {"on_the_sign": "they agree", "spread_eV": 0.76, "spread_as_percent_of_the_mean_size": 18}}, "explaining_quantities": {"about": "These are for the first supercell, and the charges that came out stable, except those whose energy is only an estimate. Each functional relaxes from the last one's structure, and stops once it's predicted to gain under 8 meV more (16 in r²SCAN, after its first step), so distances may be a few hundredths of an Å off its own minimum, or still the last one's. One k-point can split bonds that should be equal, by as much as 6% for a soft centre in a narrow gap, and so a splitting of that size doesn't show a real distortion. A guest's move off its site may be false too. Orbitals are Kohn–Sham ones at the supercell's one k-point, which misses the band edges, and count from that functional's own valence-band top with no correction for the cell's charge, so they aren't transition levels. The nearest atoms needn't all be bonded.", "host_band_edges_on_r²SCAN's_structure_with_the_mean_potentials_aligned": {"r²SCAN": {"valence_band_top_eV": 0.0, "conduction_band_bottom_eV": 2.06}, "HSE06": {"valence_band_top_eV": -0.28, "conduction_band_bottom_eV": 2.12}}, "host_static_permittivity_in_r²SCAN_principal_values": [10.2, 10.2, 10.2], "r²SCAN": {"moments_and_shares": "within VASP's atomic spheres", "nearest_atoms_of_the_replaced_atom_Å": {"P": [2.52, 2.52, 2.52, 2.52]}, "by_charge": {"+1": {"nearest_atoms_Å": {"P": [1.98, 1.98, 1.98, 1.99]}, "guest_off_its_site_Å": 0.02, "largest_move_of_a_host_atom_Å": 0.55, "the_cell's_moment_μB": 0, "highest_filled_orbital": {"eV": -0.37, "percent_on_the_guest": 0}, "lowest_empty_orbital": {"eV": 1.77, "percent_on_the_guest": 26}}, "0": {"nearest_atoms_Å": {"P": [1.9, 1.91, 1.9, 2.72]}, "guest_off_its_site_Å": 0.44, "largest_move_of_a_host_atom_Å": 0.53, "the_cell's_moment_μB": 1, "moment_on_the_guest_μB": 0.3, "highest_filled_orbital": {"eV": 1.02, "percent_on_the_guest": 38}, "lowest_empty_orbital": {"eV": 1.92, "percent_on_the_guest": 38}}, "-1": {"nearest_atoms_Å": {"P": [1.83, 1.84, 1.84, 3.21]}, "guest_off_its_site_Å": 0.86, "largest_move_of_a_host_atom_Å": 0.55, "the_cell's_moment_μB": 0, "highest_filled_orbital": {"eV": 1.28, "percent_on_the_guest": 50}, "lowest_empty_orbital": {"eV": 2.44, "percent_on_the_guest": 17}}}}, "HSE06": {"moments_and_shares": "Hirshfeld's and Voronoi's, in our DFT code", "nearest_atoms_of_the_replaced_atom_Å": {"P": [2.52, 2.52, 2.52, 2.52]}, "by_charge": {"+1": {"nearest_atoms_Å": {"P": [1.98, 1.98, 1.98, 1.99]}, "guest_off_its_site_Å": 0.04, "largest_move_of_a_host_atom_Å": 0.55, "the_cell's_moment_μB": 0, "highest_filled_orbital": {"eV": -0.4, "percent_on_the_guest": 0}, "lowest_empty_orbital": {"eV": 2.25, "percent_on_the_guest": 10}}, "0": {"nearest_atoms_Å": {"P": [1.9, 1.9, 1.9, 2.72]}, "guest_off_its_site_Å": 0.46, "largest_move_of_a_host_atom_Å": 0.52, "the_cell's_moment_μB": 1, "moment_on_the_guest_μB": 0.4, "highest_filled_orbital": {"eV": 0.99, "percent_on_the_guest": 26}, "lowest_empty_orbital": {"eV": 2.3, "percent_on_the_guest": 24}}, "-1": {"nearest_atoms_Å": {"P": [1.84, 1.84, 1.84, 3.19]}, "guest_off_its_site_Å": 0.88, "largest_move_of_a_host_atom_Å": 0.55, "the_cell's_moment_μB": 0, "highest_filled_orbital": {"eV": 1.26, "percent_on_the_guest": 35}, "lowest_empty_orbital": {"eV": 2.87, "percent_on_the_guest": 5}}}}, "DD-RSH-CAM": {"moments_and_shares": "Hirshfeld's and Voronoi's, in our DFT code", "nearest_atoms_of_the_replaced_atom_Å": {"P": [2.52, 2.52, 2.52, 2.52]}, "by_charge": {"+1": {"nearest_atoms_Å": {"P": [1.98, 1.98, 1.98, 1.99]}, "guest_off_its_site_Å": 0.04, "largest_move_of_a_host_atom_Å": 0.56, "the_cell's_moment_μB": 0, "highest_filled_orbital": {"eV": -0.4, "percent_on_the_guest": 0}, "lowest_empty_orbital": {"eV": 2.39, "percent_on_the_guest": 10}}, "0": {"nearest_atoms_Å": {"P": [1.9, 1.9, 1.9, 2.71]}, "guest_off_its_site_Å": 0.46, "largest_move_of_a_host_atom_Å": 0.52, "the_cell's_moment_μB": 1, "moment_on_the_guest_μB": 0.41, "highest_filled_orbital": {"eV": 0.95, "percent_on_the_guest": 24}, "lowest_empty_orbital": {"eV": 2.52, "percent_on_the_guest": 22}}, "-1": {"nearest_atoms_Å": {"P": [1.84, 1.84, 1.84, 3.18]}, "guest_off_its_site_Å": 0.88, "largest_move_of_a_host_atom_Å": 0.55, "the_cell's_moment_μB": 0, "highest_filled_orbital": {"eV": 1.25, "percent_on_the_guest": 35}, "lowest_empty_orbital": {"eV": 3.02, "percent_on_the_guest": 5}}}}}, "structure": {"host": {"relaxed_in": "r²SCAN", "relaxed_by": "our DFT code", "cell": {"a": 5.579}, "sites": [["In", "1a", 0, 0, 0], ["Al", "3c", 0, 0.5, 0.5], ["P", "4e", 0.261, 0.261, 0.261]], "starting_structure": "an ordered model of a disordered alloy, made by putting other elements into a structure from the Materials Project or the Crystallography Open Database and relaxing it with the learned potential PET-OMat"}, "defect_in_r²SCAN": {"supercell_vectors_Å": [[-5.579, -5.579, 5.579], [-5.579, 5.579, 5.579], [-5.579, 0.0, -11.159]], "the_16_nearest_atoms_from_the_guest_by_charge_Å": {"+1": [["P", -1.15, -1.13, 1.15], ["P", 1.15, 1.15, 1.14], ["P", -1.14, 1.16, -1.14], ["P", 1.17, -1.13, -1.15], ["Al", -0.05, -2.69, -2.69], ["Al", 0.06, -2.7, 2.69], ["Al", -2.69, -2.7, -0.07], ["Al", -2.7, -0.06, -2.69], ["Al", -2.71, 2.7, 0.08], ["Al", -0.05, 2.69, 2.72], ["Al", 2.71, -2.7, 0.07], ["Al", 2.72, -0.05, 2.7], ["Al", 0.07, 2.7, -2.72], ["Al", 2.72, 2.7, -0.07], ["Al", -2.71, 0.08, 2.74], ["Al", 2.72, 0.07, -2.74]], "0": [["P", -0.97, -1.32, 0.97], ["P", 1.32, 0.98, 0.97], ["P", -0.97, 0.98, -1.31], ["P", 1.58, -1.55, -1.57], ["Al", 0.18, 2.48, 2.51], ["Al", -2.51, 2.49, -0.17], ["Al", -2.49, -0.19, 2.51], ["Al", 2.91, -0.31, 2.44], ["Al", -2.45, -0.31, -2.9], ["Al", 0.29, -2.92, 2.44], ["Al", 2.92, 2.44, -0.32], ["Al", 0.31, 2.43, -2.93], ["Al", -2.45, -2.93, -0.3], ["Al", 0.29, -2.97, -2.96], ["Al", 2.98, -2.97, -0.29], ["Al", 2.98, -0.26, -3.0]], "-1": [["P", 0.75, 0.75, 1.5], ["P", -1.51, 0.74, -0.74], ["P", 0.74, -1.51, -0.75], ["P", -1.89, -1.82, 1.85], ["Al", -0.45, 2.25, -2.27], ["Al", 2.26, 2.26, 0.43], ["Al", 2.24, -0.45, -2.28], ["Al", 2.18, -0.53, 3.12], ["Al", -0.54, 2.16, 3.13], ["Al", -3.14, -0.53, -2.16], ["Al", -3.14, 2.17, 0.55], ["Al", -0.52, -3.14, -2.16], ["Al", 2.17, -3.16, 0.51], ["P", 3.65, 0.96, -1.0], ["P", 0.97, 3.65, -0.98], ["P", 0.95, 0.95, -3.69]]}}}, "notes": {"on all the methods": ["Charges from +1 to −1 were calculated, in a supercell of 48 atoms whose images lie 9.7 Å apart. There, at one mean-value k-point, away from Γ, VASP relaxed 41 defect structures with PBEsol, and then, with r²SCAN, the best at each charge that the defect held. A relaxation stops, often at its first step in the second functional, once it is predicted to gain under 4 meV more in the first or 8 meV in the second (16 after its first step), and that gain is counted. One that runs out of steps may have up to 50 meV left. The size correction (after Kumagai and Oba) uses a static permittivity of 10.2. Of the structures in PBEsol, 28 began from random distortions, at charges of +1, 0 and −1. Where PBEsol left other forms near the best there, the lowest few were relaxed in r²SCAN too. Last, one in PBEsol began from the best structure of a nearby charge. That stage, with its finds carried to nearby charges, lowered the first supercell's own state by 0.08 eV at 0.", "Only the nearest neighbours are listed, so longer bonds may be left out.", "Every value leaves out spin–orbit coupling, which in r²SCAN narrows the host's gap by 0.04 eV (2%).", "The host was relaxed with its symmetry kept. On a coarser k-mesh that both codes took, VASP's gap with the supercell's PAW files differs from our DFT code's in HSE06 by +0.001 eV (+0.1%), and in DD-RSH-CAM by +0.004 eV (+0.1%).", "DD-RSH-CAM's share of exact exchange comes from the electronic permittivity in r²SCAN, and wasn't made self-consistent. Fitted to the screening in the random-phase approximation on r²SCAN's bands, its inverse range is 1.23 Å⁻¹.", "The search can still miss a lower structure. In 91 settled defects of a random sample, twelve further random starting structures at each charge that they held lowered the least energy at some Fermi level by over 0.1 eV in 11, in r²SCAN's first supercell. The median of those falls was 0.4 eV (17% of the gap), and the largest 1.9 eV. Counting unstable charges too, 27 of 424 states fell by over 0.1 eV. This record's values include no such further random structures.", "At a charge of 0, the stage with random starts replaced the search's earlier state, for a gain of under 0.5 eV. That earlier state didn't go on to any larger supercell or hybrid, where it could be the lower. ", "To scale any error here, 0.1 eV is 4.2% of this crystal's gap in HSE06. The tests and other runs of ours that the methods' notes cite mostly used earlier builds of the programs."], "on r²SCAN": ["Aligned by the mean electrostatic potential, HSE06's valence-band top lies 0.28 eV below r²SCAN's, and its conduction-band bottom 0.06 eV above r²SCAN's, whose gap is 2.06 eV with the supercell's settings. Unless it is said below, a deep level stays put while those edges move, so its depth changes by that edge's shift.", "With r²SCAN, VASP also relaxed the states that are stable or nearly so in a larger supercell, of 96 atoms whose images lie 13.7 Å apart, and corrected them likewise. That changed their energies by +0.14 eV at +1, +0.04 eV at 0 and −0.12 eV at −1. The results include those changes, while the structures and the relaxation that follows a capture are the first cell's. Any other charge takes the change of the nearest one that was repeated. Counting from the valence-band top, the first cell alone gave (+1/0) at 1.70 eV; (0/−1) at 1.96 eV. A still larger cell might move (+1/0), (0/−1) and the formation energy by up to as much again, either way.", "At a charge of +1, it has 4 P at 1.98 Å, where In had 4 P at 2.52 Å. At a charge of 0, with one unpaired electron and 58% of the atoms' spin on one C, it has 4 P at 1.90 to 2.72 Å, where In had 4 P at 2.52 Å, and lies 0.4 Å off the site. At a charge of −1, it has 3 P at 1.84 Å, where In had 4 P at 2.52 Å (of which 1 P is now 3.21 Å away), and lies 0.9 Å off the site.", "These energies put the crystal 12 meV per atom above its competing phases of other formulas, which is within the functional's error, so it is taken as level with them, which narrows the chemical potentials' range or fixes them.", "The atoms then move, by 3.1 amu^½ Å in mass-weighted distance, and give 0.69 eV to phonons, so the emission peaks at 0.90 eV. Of that relaxation, 0.04 eV is the correction for the cell's size, mostly for the ions' polarisation beyond it. The motion and its forces are only those within the cell. By the forces that set off that motion, the phonons' mean energy is 22 meV, and so the Huang–Rhys factor is 31. That makes the band 0.29 eV wide at half its height in the cold, and 0.46 eV at 300 K. The two states' parabolas cross 0.29 eV up, which is the classical barrier to capture without light. Any error in HSE06's gap passes into these energies. Stiff modes rule the phonons' mean energy, so the Huang–Rhys factor is a lower bound. In our tests of an earlier version of this method in GaN, emission peaks were 0.15 to 0.9 eV too low, or 4 to 26% of its gap.", "The charge 0 is stable by only 0.10 eV, which is within this method's error, so it may not be stable at all. HSE06 often makes so wide a gap too narrow, by a few tenths of an eV or, in the widest, by over 2 eV, so levels may lie further from one edge or both than is given, and one just inside the true gap may be missed. The edges' error also passes into the formation energies of charged states, and of those with a shallow or localised carrier.", "The chemical potentials rest on energies at 0 K in r²SCAN, by our DFT code, of the elements, the host and any competing phases, each relaxed within its symmetry and searched for lower magnetic states in small cells. Those phases were picked from lists of known and predicted crystals by earlier calculations and learned potentials' estimates, so one may have been missed. Unmeasured cells that seem to be only the host with a little of the guest weren't counted."], "on HSE06": ["Our DFT code then relaxed the perfect cell and three of the defect's structures in HSE06, on the same lattice. The perfect cell's atoms moved by up to 0.01 Å, which gained 0.00 eV, and the defect's structures were given the same moves beforehand. The valence-band top and the gap of 2.40 eV are HSE06's by our DFT code for the crystal's own cell, whose atoms were relaxed likewise, but on a k-mesh and with its symmetry kept. That hardly changed the gap.", "At each structure's end our DFT code searched for a lower electronic state, with the net spin free. The atoms were held in that search, so it can miss a state that is lower only once they have moved. For the states that count it found none more than 0.03 eV lower.", "With r²SCAN, VASP also relaxed the states that are stable or nearly so in a larger supercell, of 96 atoms whose images lie 13.7 Å apart, and corrected them likewise. That changed their energies by +0.14 eV at +1, +0.04 eV at 0 and −0.12 eV at −1. HSE06 wasn't run in that cell, and its energies at those charges are given the same changes. A still larger cell might move a level by up to as much again, either way. Any other charge takes the change of the nearest one that was repeated.", "At a charge of +1, it has 4 P at 1.98 Å, where In had 4 P at 2.52 Å. At a charge of 0, with one unpaired electron and 58% of the atoms' spin on one C and one P, it has 3 P at 1.90 Å, where In had 4 P at 2.52 Å (of which 1 P is now 2.72 Å away), and lies 0.5 Å off the site. At a charge of −1, it has 3 P at 1.84 Å, where In had 4 P at 2.52 Å (of which 1 P is now 3.19 Å away), and lies 0.9 Å off the site.", "The defect's own relaxation in HSE06 gained 0.01 eV at +1, 0.02 eV at 0 and 0.01 eV at −1.", "The atoms then move, by 3.1 amu^½ Å in mass-weighted distance, and give 0.88 eV to phonons, so the emission peaks at 0.83 eV. Of that relaxation, 0.03 eV is the correction for the cell's size, mostly for the ions' polarisation beyond it. The motion and its forces are only those within the cell. By the forces that set off that motion, the phonons' mean energy is 24 meV, and so the Huang–Rhys factor is 37. That makes the band 0.34 eV wide at half its height in the cold, and 0.52 eV at 300 K. The two states' parabolas cross 0.20 eV up, which is the classical barrier to capture without light. Any error in HSE06's gap passes into these energies. Stiff modes rule the phonons' mean energy, so the Huang–Rhys factor is a lower bound. This hybrid's light, as it's calculated here, wasn't checked against measurement.", "The charge 0 is stable by only 0.01 eV, which is within this method's error, so it may not be stable at all. HSE06 often makes so wide a gap too narrow, by a few tenths of an eV or, in the widest, by over 2 eV, so levels may lie further from one edge or both than is given, and one just inside the true gap may be missed."], "on DD-RSH-CAM": ["Our DFT code then relaxed the perfect cell and three of the defect's structures in DD-RSH-CAM, on the same lattice. The perfect cell's atoms hardly moved. The valence-band top and the gap of 2.55 eV are DD-RSH-CAM's by our DFT code for the crystal's own cell, whose atoms were relaxed likewise, but on a k-mesh and with its symmetry kept. That hardly changed the gap. DD-RSH-CAM's share of exact exchange falls from 100% at short range to 13% at long range, which is the inverse of the crystal's electronic permittivity, and is half way between at 0.4 Å.", "At each structure's end our DFT code searched for a lower electronic state, with the net spin free. The atoms were held in that search, so it can miss a state that is lower only once they have moved. For the states that count it found none more than 0.03 eV lower.", "With r²SCAN, VASP also relaxed the states that are stable or nearly so in a larger supercell, of 96 atoms whose images lie 13.7 Å apart, and corrected them likewise. That changed their energies by +0.14 eV at +1, +0.04 eV at 0 and −0.12 eV at −1. DD-RSH-CAM wasn't run in that cell, and its energies at those charges are given the same changes. A still larger cell might move a level by up to as much again, either way. Any other charge takes the change of the nearest one that was repeated.", "That puts (+1/0) 0.81 eV and (0/−1) 0.60 eV below HSE06's conduction-band bottom.", "At a charge of +1, it has 4 P at 1.98 Å, where In had 4 P at 2.52 Å. At a charge of 0, with one unpaired electron and 58% of the atoms' spin on one C and one P, it has 4 P at 1.90 to 2.71 Å, where In had 4 P at 2.52 Å, and lies 0.5 Å off the site. At a charge of −1, it has 3 P at 1.84 Å, where In had 4 P at 2.52 Å (of which 1 P is now 3.18 Å away), and lies 0.9 Å off the site.", "The defect's own relaxation in DD-RSH-CAM gained 0.01 eV at +1, 0.01 eV at 0 and 0.01 eV at −1.", "The atoms then move, by 3.1 amu^½ Å in mass-weighted distance, and give 0.87 eV to phonons, so the emission peaks at 0.92 eV. Of that relaxation, 0.03 eV is the correction for the cell's size, mostly for the ions' polarisation beyond it. The motion and its forces are only those within the cell. By the forces that set off that motion, the phonons' mean energy is 24 meV, and so the Huang–Rhys factor is 37. That makes the band 0.34 eV wide at half its height in the cold, and 0.51 eV at 300 K. The two states' parabolas cross 0.25 eV up, which is the classical barrier to capture without light. Any error in DD-RSH-CAM's gap passes into these energies. Stiff modes rule the phonons' mean energy, so the Huang–Rhys factor is a lower bound. This hybrid's light, as it's calculated here, wasn't checked against measurement.", "The charge 0 is stable by only 0.04 eV, which is within this method's error, so it may not be stable at all."]}, "run_times": ["HSE06 single point, with a search for lower states, in our DFT code, 2 runs (48 atoms): 103 to 119 s each on 8 vCPUs (Intel Xeon).", "HSE06 relaxation, with a search for lower states, in our DFT code, 4 runs (48 atoms): 158 to 378 s each on 8 vCPUs (Intel Xeon).", "HSE06 band edges of the host in our DFT code, 2 runs (8 atoms): 9 to 11 s each on 16 vCPUs (AMD EPYC).", "HSE06 relaxation of the host's own cell in our DFT code (8 atoms): 13 s on 8 vCPUs (AMD EPYC).", "DD-RSH-CAM single point, with a search for lower states, in our DFT code, 2 runs (48 atoms): 65 to 401 s each on 8 vCPUs (AMD EPYC, Intel Xeon).", "DD-RSH-CAM relaxation, with a search for lower states, in our DFT code, 4 runs (48 atoms): 170 to 699 s each on 8 vCPUs (AMD EPYC, Intel Xeon).", "DD-RSH-CAM band edges of the host in our DFT code, 2 runs (8 atoms): 11 to 13 s each on 16 vCPUs (AMD EPYC).", "DD-RSH-CAM relaxation of the host's own cell in our DFT code (8 atoms): 36 s on 8 vCPUs (Intel Xeon).", "HSE06 single point of a reference in our DFT code, 2 runs (1 to 4 atoms): 16 to 20 s each on 8 vCPUs (AMD EPYC).", "r²SCAN single point, with a search for lower states, in our DFT code, 4 runs (48 atoms): 25 to 54 s each on 8 vCPUs (AMD EPYC, Intel Xeon).", "r²SCAN single point of a reference in our DFT code, 2 runs (1 to 4 atoms): 3 to 4 s each on 8 vCPUs (AMD EPYC).", "G₀W₀ of the host in our DFT code (8 atoms): 17 s on 16 vCPUs (AMD EPYC).", "G₀W₀ of a doped supercell in our DFT code, 2 runs (48 atoms): 28 to 31 s each on 16 vCPUs (AMD EPYC)."]}